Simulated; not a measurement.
{"formula": "Ce4Rh4Si3", "space_group": "C2/c", "property": "magnetic ground state among collinear orders", "method": {"name": "r²SCAN", "program": "dft", "known_error": "On compounds of Ce, Yb and the actinides in our tests, it told rightly whether a magnet has a net moment or is an antiferromagnet in 29 of 41, and gave moments to 30 of 43 that have no magnetic order. Its competing phases and elements may have used any of our builds. Put on one zero, their energies agreed within 0.13 meV per atom in nine of ten, but about one magnetic run in fifty ended in another state."}, "notes": ["The moments are spins alone, and a site's is that within a sphere whose radius is about 0.4 of its atom's shortest bond.", "A label such as Ce1 counts that element's sites, in the structure's order.", "The polarisation is averaged over about 0.1 eV.", "r²SCAN leaves the 4f electron of trivalent Ce at the Fermi level, which can make an insulator a metal. A partly filled 4f shell has several states in r²SCAN, and a calculation can end in one that is up to 0.1 eV per atom above the lowest.", "r²SCAN can give a metal moments that are too large, or that the real one lacks, and can choose the wrong order.", "The moment on Ce is the spin alone, without the orbital moment, which opposes the spin and is usually larger."], "caution": "Some of these results are doubtful; see the notes after them.", "structure": {"cell": {"a": 20.477, "b": 5.753, "c": 7.945, "beta": 111.32}, "sites": [["Ce", "8f", 0.0652, 0.1453, 0.1698], ["Ce", "8f", 0.1707, 0.387, 0.903], ["Rh", "8f", 0.0621, 0.3628, 0.5213], ["Rh", "8f", 0.2178, 0.145, 0.3208], ["Si", "4e", 0, 0.6337, 0.25], ["Si", "8f", 0.1741, 0.1208, 0.5678]], "relaxed_in": "r²SCAN", "starting_structure": "a calculated one from the Materials Project"}, "values": {"magnetic_order": "ferromagnetic", "kind_of_order_is_decided_in_this_method": false, "net_moment_μB_per_formula_unit": 3.46, "magnetisation_T": 0.19, "site_moments_μB": {"Ce1": 0.79, "Ce2": 0.82, "Rh1": -0.05, "Rh2": -0.04}, "spin_polarisation_at_fermi_level_percent": 50, "list_of_orders": [{"order": "parallel spins", "energy_meV_per_magnetic_atom": 0}, {"order": "spins opposed in all of the Ce1–Ce1 pairs at 3.35 Å, none of the Ce2–Ce2 pairs at 3.43 Å, all of the Ce1–Ce1 pairs at 3.46 Å and none of the Ce1–Ce2 pairs at 3.53 Å", "energy_meV_per_magnetic_atom": 0.5}, {"order": "spins opposed in none of the Ce1–Ce1 pairs at 3.35 Å, half of the Ce2–Ce2 pairs at 3.43 Å, none of the Ce1–Ce1 pairs at 3.46 Å and 1/4 of the Ce1–Ce2 pairs at 3.53 Å", "energy_meV_per_magnetic_atom": 2.4}]}, "ground_state": {"method": "r²SCAN", "program": "dft", "energy_above_hull_meV_per_atom": 0}, "notes_on_the_results": {"notes": ["By their coarse meshes of k-points, the list's energies can be several meV off.", "The magnetic order is undecided, since the lowest states are too close to rank with confidence. One of them has opposed spins and no net moment, and the values are for another.", "This is the lowest state found from 55 collinear starts. The list's distances and energies, per Ce, are from rougher runs with fewer k-points, on the structure relaxed from parallel spins. With the full k-points, and relaxed only where that promised a gain, the best other state lies 0.4 meV per Ce higher. The list leaves out further states, from +3.0 up."]}}